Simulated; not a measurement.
{"formula": "BaAg2SnS4", "space_group": "I222", "property": "relaxed structure and ground state", "method": {"name": "revPBE+D3", "program": "dft", "in_general": "The crystal is relaxed with density functional theory in a plane-wave PAW code, using revPBE+D3, with spin. That is revPBE, a GGA functional, with the D3(BJ) correction for dispersion forces. DFT starts from a learned potential's guess (PET-MAD or PET-OMat) where that lies near the starting structure, and from the starting structure too where the guess goes far. A few collinear magnetic orders are tried wherever a moment survives, and the relaxation keeps the starting symmetry unless such an order lowers it. All this is at 0 K, for perfectly ordered crystals, without zero-point energy, spin–orbit coupling or a Hubbard U."}, "structure": {"cell": {"a": 6.858, "b": 7.097, "c": 7.919}, "sites": [["Ag", "4i", 0, 0, 0.3033], ["Ba", "2b", 0.5, 0, 0], ["Sn", "2d", 0, 0.5, 0], ["S", "8k", 0.2033, 0.3012, 0.1726]], "relaxed_in": "revPBE+D3", "starting_structure": "a measured one from the Crystallography Open Database", "before_relaxation": {"space_group": "I222", "cell": {"a": 6.854, "b": 7.127, "c": 8.117}, "sites": [["Ag", "4i", 0, 0, 0.2959], ["Ba", "2b", 0.5, 0, 0], ["Sn", "2d", 0, 0.5, 0], ["S", "8k", 0.2016, 0.3057, 0.1681]]}}, "values": {"volume_Å3_per_atom": 24.09, "density_g_per_cm3": 5.17, "formation_energy_eV_per_atom": -0.795, "band_gap_eV": 0.33, "least_direct_gap_eV": 0.93, "magnetic_order": "none"}, "measured": ["Measured at an unlisted temperature: a = 6.854 Å, b = 7.127 Å and c = 8.117 Å (Teske and Vetter, Zeitschrift für anorganische und allgemeine Chemie 427, 200, 1976; COD 1509717). The relaxed volume is 2.8% smaller. In the measured cell, the relaxed fractional coordinates put every atom within 0.06 Å of its measured place."], "notes_on_the_results": {"notes": ["Relaxed BaAg₂SnS₄: space group I222, 8 atoms in the primitive cell, 24.09 Å³ per atom, 5.17 g/cm³", "Neighbours: Ag has 4 S (2 at 2.48 and 2 at 2.75 Å) and 1 Ag at 3.12 Å [AgS₄, with angles of 90, 93, 136 and 171°]. Ba has 8 S (4 at 3.25 and 4 at 3.26 Å) [BaS₈ triangular dodecahedron]. Sn has 4 S at 2.41 Å [SnS₄ tetrahedron]. S has 1 Sn at 2.41 Å, 2 Ag at 2.48 and 2.75 Å and 2 Ba at 3.25 and 3.26 Å. The shortest Ag–Sn distance is 3.77 Å, Ag–Ba 3.88 Å and Ba–Sn 3.96 Å.", "DFT ends in this structure both from the starting structure and from a learned potential's guess.", "Formation energy: −0.795 eV per atom, from fcc Ag (space group Fm-3m), bcc Ba (space group Im-3m), white Sn (space group I4_1/amd; revPBE+D3 puts this form 96 meV per atom lower than grey Sn) and orthorhombic S₈ (space group Fddd).", "Magnetism: no moments survive from a start with parallel spins.", "Band gap (revPBE+D3): 0.33 eV, indirect, from the zone-boundary point k = (0, 0, 1) to Γ. The least direct gap is 0.93 eV, at the zone-boundary point k = (0, 0, 1). Here k is in the reciprocal axes of the conventional cell."]}, "run_times": {"this_calculation": ["revPBE+D3 single point, 7 runs (8 atoms): from 5 s (4×4×4 k-mesh, light settings) to 12 s (4×4×4 k-mesh, spin-polarised) on 4 vCPUs, summing to 61 s.", "revPBE+D3 relaxation, 2 runs (8 atoms): 10 s (4×4×4 k-mesh, 5 steps) and 12 s (96 k-points, 6 steps) on 4 vCPUs (AMD EPYC).", "revPBE+D3 single point with band energies, 3 runs (8 atoms, 5×5×5 k-mesh): from 7 s (bands at 15 k-points) to 21 s (bands at 153 k-points) on 4 vCPUs, summing to 36 s.", "s-dftd3, D3 dispersion energies at several volumes (8 atoms): 2 s on 4 vCPUs (Intel Xeon).", "Together these used 8.1 vCPU-minutes."]}}